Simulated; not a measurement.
{"formula": "Ag14AuAl", "space_group": "Amm2", "property": "electric field gradients and quadrupole couplings", "method": {"name": "r²SCAN", "program": "dft", "known_error": "These runs use's own PAW data, which differ from the ground state's."}, "notes": ["The gradients are for atoms at rest. Vzz is the tensor's principal value of largest size. A coupling is the size of eQVzz/h, for the isotope's tabulated quadrupole moment Q (Stone, IAEA, INDC(NDS)-0833, 2021). A site's number counts its element's sites in the structure's order.", "Spin–orbit coupling is left out, which can move the gradients at and beside Au. In our tests it moved some heavy elements' by next to nothing, and Bi's in Bi₂Se₃ by over half."], "caution": "Some of these results are doubtful; see the notes after them.", "structure": {"cell": {"a": 9.474, "b": 5.741, "c": 10.087}, "sites": [["Ag", "2a", 0, 0, 0.001], ["Ag", "2a", 0, 0, 0.5], ["Ag", "4c", 0.2473, 0, 0.6655], ["Ag", "4c", 0.2522, 0, 0.1671], ["Ag", "4d", 0, 0.249, 0.2513], ["Ag", "4e", 0.5, 0.2498, 0.5808], ["Ag", "8f", 0.2525, 0.2479, 0.4154], ["Au", "2b", 0.5, 0, 0.8301], ["Al", "2b", 0.5, 0, 0.3296]], "relaxed_in": "r²SCAN", "starting_structure": "a calculated one from the Alexandria database"}, "values": {"sites": {"Ag1": {"Vzz_1e21_V_per_m2": null}, "Ag2": {"Vzz_1e21_V_per_m2": -0.6, "asymmetry": 0.17}, "Ag3": {"Vzz_1e21_V_per_m2": -1.24, "asymmetry": 0.06}, "Ag4": {"Vzz_1e21_V_per_m2": -0.62, "asymmetry": 0.25}, "Ag5": {"Vzz_1e21_V_per_m2": null}, "Ag6": {"Vzz_1e21_V_per_m2": -2.79, "asymmetry": 0.32}, "Ag7": {"Vzz_1e21_V_per_m2": -1.55, "asymmetry": 0.15}, "Au": {"Vzz_1e21_V_per_m2": -3.65, "asymmetry": 0.03, "Vzz_axis": "along c", "isotope": "197Au", "quadrupole_coupling_size_MHz": 48.3, "highest_NQR_line_MHz": 24.1}, "Al": {"Vzz_1e21_V_per_m2": 0.19, "asymmetry": 0.08, "isotope": "27Al", "quadrupole_coupling_size_MHz": 0.675, "highest_NQR_line_MHz": 0.202}}}, "ground_state": {"method": "r²SCAN", "program": "dft", "energy_above_hull_meV_per_atom": 26, "magnetic_order": "none"}, "notes_on_the_results": {"notes": ["In 10²¹ V/m², Vzz comes out as −0.16 (asymmetry 0.29) at Ag1 and +0.13 (asymmetry 0.40) at Ag5. That isn't given as a value, since it changes much with the k-points.", "At Au, a coarser mesh of k-points changes the gradient by 9%.", "By Löwdin's projections in the DFT code, Au's d orbitals hold 9.75 electrons, and dxy + dx²−y² − (dxz + dyz)/2 − dz² is −0.03, with z along the axis of Vzz. These counts move charge from anions to cations, so they compare only between sites with like neighbours, and to about 0.03 electron. A positive imbalance makes Vzz more positive, but uneven p orbitals, which aren't counted, often outweigh it.", "The gradient at Au is less sure than the known error says. Those of linear gold(I) were 11 to 38% too small, and those of square-planar gold(III) up to 1.9 mm/s off, most of all where the measured one is near zero.", "At Ag2, Ag3, Ag4, Ag6, Ag7 and Al, a coarser mesh of k-points may change the gradient by up to a quarter, or by 0.04 × 10²¹ V/m² where it is small."]}, "run_times": {"this_property": ["r²SCAN single point with electric field gradients (16 atoms, 847 k-points): 47 s on 16 vCPUs (Intel Xeon).", "r²SCAN single point with electric field gradients on a coarser k-mesh as a check (16 atoms, 400 k-points): 4.5 min on 4 vCPUs (Intel Xeon).", "r²SCAN single point (16 atoms, 864 k-points): 2.0 min on 16 vCPUs (Intel Xeon).", "Together these used 63 vCPU-minutes."]}}